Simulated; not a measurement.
{"formula": "Sr3MnN3", "space_group": "P6_3/m", "property": "surface energy and work function", "of": {"face": "(1 0 -1 0)", "termination": "Sr, with N at 0.21 Å and Sr at 1.23 Å beneath it as cut"}, "method": {"name": "r²SCAN on a slab", "program": "dft", "known_error": "In our r²SCAN tests on four faces of Fe and Ni, work functions were 0.25 to 1.0 eV too low, and Fe's mean surface energy matched measurement; other magnets' are untested."}, "notes": ["The slab was started in the crystal's magnetic order, and no other was tried at the face.", "The surface stress is rough: in our test on one face of a metal, it went from 0.8 to 1.9 N/m with the mesh and the thickness.", "The moments are sizes, for each element's outermost atoms, however deep those lie. Each is within a sphere whose radius is about 0.4 of its atom's shortest bond, so a change in that bond at the face changes the value by that alone.", "The cut breaks 14.9 Sr–N (2.63 to 2.82 Å) bonds per nm², for the two new faces together.", "The slab is bare and stoichiometric. A learned potential (PET-OMat) chose its cut and starting positions, from which r²SCAN relaxed it. A reconstruction may have been missed, and no other thickness was tried.", "The remaining notes are on the crystal's structure and ground state.", "r²SCAN can give a metal moments that are too large, or that the real one lacks, and can choose the wrong order."], "caution": "The crystal's structure or ground state is in some doubt; see the notes after the results.", "values": {"surface_energy_J_per_m2": 0.77, "work_function_eV": 2.52, "tensile_surface_stress_averaged_over_directions_N_per_m": 0.8, "outer_atoms_move_out_from_slab_middle_A": {"Sr": -0.03}, "moment_within_spheres_of_topmost_atoms_μB": {"Mn": 0.84}, "their_moment_within_spheres_in_the_crystal_μB": {"Mn": 1.29}}, "structure": {"cell": {"a": 7.633, "c": 5.274}, "sites": [["Sr", "6h", 0.3633, 0.0889, 0.25], ["Mn", "2c", "1/3", "2/3", 0.25], ["N", "6h", 0.1203, 0.6942, 0.25]], "relaxed_in": "r²SCAN", "starting_structure": "a calculated one from the Materials Project", "slab": {"atoms": 28, "thickness_A": 13.2, "surface_cell": {"a": 5.27, "b": 7.63, "gamma": 90.0}}}, "ground_state": {"method": "r²SCAN", "program": "dft", "energy_above_hull_meV_per_atom": 0, "magnetic_order": "ferromagnetic"}, "notes_on_the_results": {"notes": ["The remaining notes are on the crystal's structure and ground state.", "Learned potentials relaxed some other structures of this formula and put them higher, and DFT didn't calculate them, so one may still be lower.", "Without a U, r²SCAN may turn an insulating nitride with moments into a metal: in our tests HSE06 opened a gap of over 0.3 eV in 12 of 40 such metals."]}, "run_times": {"this_property": ["The learned potential PET-OMat, first guess at the structure, which DFT may not use (14 atoms): 10 s on 4 vCPUs (Intel Xeon).", "The learned potential PET-OMat, screening and relaxations of candidate slabs, 4 runs: from 88 s (at most 96 atoms, 1 face) to 4.1 min (at most 163 atoms, 1 face) on 16 vCPUs, summing to 11 min.", "r²SCAN relaxation in a fixed cell, 3 runs (spin-polarised, cell with vacuum): from 37 s (28 atoms, 25 k-points, 5 steps) to 3.2 min (42 atoms, 20 k-points, 9 steps) on 16 vCPUs (AMD EPYC), summing to 4.7 min.", "r²SCAN single point, 6 runs (spin-polarised): from 21 s (14 atoms, 832 k-points) to 2.9 min (42 atoms, 48 k-points, cell with vacuum) on 16 vCPUs (AMD EPYC), summing to 7.9 min.", "r²SCAN single point with band energies (28 atoms, 64 k-points, bands at 8 k-points, spin-polarised, cell with vacuum): 66 s on 16 vCPUs (AMD EPYC).", "Together these used 6.7 vCPU-hours.", "These runs were for 3 cuts of its faces together."]}}